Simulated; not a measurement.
{"formula": "K2AgBr4", "space_group": "P4/mmm", "property": "effective masses", "method": {"name": "r²SCAN+rVV10 without spin–orbit coupling or phonons, as the bare bands' conductivity masses, averaged over each edge's carriers at 300 K", "program": "The DFT code and BoltzTraP2 26.3.1", "known_error": "We have no test on magnets, whose masses depend strongly on the functional."}, "notes": ["A carrier's mass is the harmonic mean over directions.", "The distance to the next band is the least at one k-point, among the states within 0.1 eV of the edge.", "The moments are held in their order, which a real crystal may have lost at 300 K. Another order, even of nearly the same energy, can halve or double a heavy mass.", "Values are capped at 50 mₑ. A heavier mass is only rough, and the interpolation's noise can make it far too light.", "The remaining notes are on the crystal's structure and ground state.", "r²SCAN+rVV10 can choose the wrong magnetic order, or give one to a crystal that really has none."], "caution": "Some of these results are doubtful; see the notes after them.", "values": {"electron_mass_mₑ": 1.4, "electron_masses_by_direction_mₑ": {"in the ab plane": 0.92, "along c": "over 50"}, "electron_density_of_states_mass_mₑ": 7.0, "effective_density_of_conduction_states_at_300_K_per_cm3": 4.7e+20, "distance_to_the_next_conduction_band_of_its_spin_eV": 3.05, "hole_mass_mₑ": 1.7, "hole_masses_by_direction_mₑ": {"in the ab plane": 1.1, "along c": "over 50"}, "hole_density_of_states_mass_mₑ": 5.6, "effective_density_of_valence_states_at_300_K_per_cm3": 3.3e+20, "distance_to_the_next_valence_band_of_its_spin_eV": 0.91}, "structure": {"cell": {"a": 7.431, "c": 4.167}, "sites": [["K", "2e", 0, 0.5, 0.5], ["Ag", "1a", 0, 0, 0], ["Br", "4j", 0.2458, 0.2458, 0]], "relaxed_in": "r²SCAN+rVV10", "starting_structure": "a calculated one, made by putting other elements into a structure from the Materials Project or the Crystallography Open Database and relaxing it with the learned potential PET-OMat"}, "ground_state": {"method": "r²SCAN+rVV10", "program": "dft", "energy_above_hull_meV_per_atom": 33, "magnetic_order": "antiferromagnetic"}, "notes_on_the_results": {"notes": ["Electrons: 0.92 mₑ in the ab plane and 120 along c, with a harmonic mean of 1.38. Their density-of-states mass, with all bands and valleys, is 7.02 mₑ. At the edge's own wavevector, the next band of its spin lies 3.82 eV higher. Among the states within 0.1 eV of the edge, that vertical distance falls to about 3.05 eV.", "Holes: 1.15 mₑ in the ab plane and 170 along c, with a harmonic mean of 1.71. Their density-of-states mass, with all bands and valleys, is 5.62 mₑ. At the edge's own wavevector, the next band of its spin lies 1.07 eV lower. Among the states within 0.1 eV of the edge, that vertical distance falls to about 0.91 eV.", "The gap of these bands, 0.37 eV, is well under HSE06's, 1.15, so their edges may be other states than the real ones, or have other shapes.", "The magnetic cell is twice as large as the crystal's primitive cell. That folds the bands, so the next band can be the same one, brought from another wavevector.", "The remaining notes are on the crystal's structure and ground state.", "In r²SCAN+rVV10, a gap as narrow as this crystal's is often half the real one, or less."]}, "run_times": {"this_property": ["r²SCAN+rVV10 single point with band energies, 6 runs (14 atoms, 96 k-points, spin-polarised): from 18 s (bands at 18 k-points) to 48 s (bands at 320 k-points) on 16 vCPUs (AMD EPYC), summing to 3.4 min.", "BoltzTraP2, band interpolation and Boltzmann transport (14 atoms, 4 bands, 583 irreducible k-points): 11 s on 4 vCPUs (AMD EPYC).", "Together these used 55 vCPU-minutes."]}}